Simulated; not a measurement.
{"formula": "ErMn2", "space_group": "Cmcm", "property": "orbital make-up of the electronic states", "method": {"name": "r²SCAN, with Löwdin's projections of the states", "program": "our DFT code", "known_error": "In our tests on 61 crystals, our DFT code and VASP agreed within 0.05 eV on a centre and 1 point on a share nine times in ten, but another choice of orbitals often changes a share by 10 to 60% of itself, and typically moves a centre by 0.1 eV, or by 0.3 for an early metal's d and 0.7 for a metal's p."}, "notes": ["Our DFT code projects the states on free atoms' orbitals, made orthogonal by Löwdin's method, and our own script averages over energy, so counts and shares are approximate.", "A shell's centre is the mean energy of the middle 80% of its filled states, over all its element's atoms, and its marks are the means around their 10% and 90% points. Its count includes its share of the bonds, so a formally empty shell has one too.", "Energies are from the Fermi level, and states are counted down to −12 eV, or −17 for Er 5d. A shell may have gaps between its marks, so its centre is a mean and needn't be a level. Weight in a distant band can pull a mark far out, and the centre too.", "Densities of states are of both spins, and are converged to about 5%, except beside narrow peaks and in dips. Those at the Fermi level are averaged over about 0.1 eV, so beside a steep edge they take in its tail.", "The rest of the states lies in shells that aren't named, such as most elements' outer s, or in no orbital, as between the atoms. Most metals' empty p shells aren't projected on, so their neighbours' counts and shares take in part of that weight.", "The d shell of Er is wide enough to take in part of the neighbours' states, so its weight in the filled states and at the Fermi level can be too high.", "The remaining notes are on the crystal's structure and ground state.", "The crystal's structure is within 0.1 Å of space group P6_3/mmc.", "A real form can lie above another if it is made at high pressure or temperature. DFT can also misrank two forms, as r²SCAN puts rutile above anatase, and hcp Co above bcc.", "Er is calculated as trivalent, with its 4f electrons held in the core, so their moment and levels are left out. Its PAW file is pslibrary's, regenerated with an added f projector that was set by agreement with VASP.", "r²SCAN can give a metal moments that are too large, or that the real one lacks, and can choose the wrong order.", "r²SCAN's large moments on Mn made several metals' volumes over 5% too large in our tests."], "caution": "The crystal's structure or ground state is in some doubt; see the notes after the results.", "structure": {"cell": {"a": 5.507, "b": 9.441, "c": 8.981}, "sites": [["Er", "8f", 0, 0.3315, 0.0622], ["Mn", "4a", 0, 0, 0], ["Mn", "4c", 0, 0.8331, 0.25], ["Mn", "8g", 0.2469, 0.5832, 0.25]], "relaxed_in": "r²SCAN", "starting_structure": "a calculated one from the Materials Project"}, "values": {"filled_shells": {"Er 5d": {"electrons_per_atom": 2.4, "centre_eV": -1.71, "lower_mark_eV": -4.1, "upper_mark_eV": -0.2}, "Mn 3d": {"electrons_per_atom": 5.5, "centre_eV": -3.23, "lower_mark_eV": -4.1, "upper_mark_eV": -1.2}}, "states_at_the_fermi_level_per_eV_per_atom": 0.75, "mean_states_per_eV_per_atom_in_ranges_from_the_fermi_level": {"−1.5 to 0 eV": 0.81, "−0.3 to 0 eV": 0.96, "0 to 0.3 eV": 0.76, "0 to 1.5 eV": 1.19}, "shares_at_the_fermi_level_percent": {"Mn 3d": 46, "Er 5d": 32, "the rest": 21}, "states_at_the_fermi_level_per_eV_per_atom_of_its_element": {"Er 5d": 0.73, "Mn 3d": 0.52}}, "ground_state": {"method": "r²SCAN", "program": "our DFT code", "energy_above_hull_meV_per_atom": 11, "magnetic_order_without_4f_moments": "antiferromagnetic"}, "notes_on_the_results": {"notes": ["Within 1.5 eV of the Fermi level the density of states, per eV and atom and averaged over about 0.1 eV, is highest (1.60) at +0.85 eV. Within 1.5 eV of the Fermi level it is lowest (0.50) at the lower end of that range.", "The remaining notes are on the crystal's structure and ground state.", "The crystal's relaxation began in space group C2/m with 12 atoms in the primitive cell, and ended within 0.03 Å of the higher symmetry of space group Cmcm.", "The crystal lies 11 meV per atom above another structure of this formula, one from the Materials Project in space group Fd-3m.", "In its magnetic order, a distortion shifts atoms by up to 0.10 Å, which is averaged out in the structure that is given."]}, "run_times": {"this_property": ["Our DFT code, r²SCAN single point with density of states (24 atoms, 112 k-points, 672-point k-mesh for the density of states, spin-polarised): 11 min on 16 vCPUs (AMD EPYC)."]}}